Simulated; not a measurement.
{"step": "CH3F* → CH3* + F*", "face": "δ-Ni₂Si(100)", "about": "Part of a network of reactions for the thermal atomic layer deposition of Ni2Si on itself. The slab was cut from the crystal at rev-vdW-DF2's lattice (a = 5.016, b = 3.715, c = 7.040 Å), and is 6.9 Å thick, with its lowest 44% of atoms held and Ni outermost. In rev-vdW-DF2 it had the lowest surface energy, by only 1 to 3%, of 57 endings of 9 low-index faces that aren't polar, each in its smallest cell, at chemical potentials midway between those of the film's equilibria with its two neighbouring solids. In rev-vdW-DF2's tests of this slab with Cl, CO and an adatom, a finer k-mesh than the energies' moved an energy of adsorption by up to 0.007 eV (0.5%), a wider cell (where the site was the same) by 0.009 eV (0.7%), and more held layers by 0.07 eV (5.0%), where the percentages are of those energies' mean size. The film is taken to be this form of the crystal, though it may grow in another, or be amorphous.", "method": "Plane-wave PAW DFT in our DFT code. rev-vdW-DF2 made the structures and vibrations, from starts that learned potentials proposed, and r²SCAN+rVV10, optB88-vdW and RPBE are single points on those structures. optB88-vdW is close kin to rev-vdW-DF2, so their agreement shows little, and RPBE has no dispersion, so it binds large fragments too weakly. A star marks what is adsorbed. Each fragment is alone in its cell on a clean face, where a film that grows is crowded and rough. Energies are electronic, with no zero-point energy unless they say so. The slab is Ni48Si24, with its lowest 32 atoms held, in a cell of 1.05 nm² by 25 Å, with a dipole correction. Its k-mesh is 2×2 shifted for structures and 3×3 for energies, which are extrapolated from a Gaussian smearing of 0.2 eV. Each energy had a search for lower electronic states. rev-vdW-DF2's also tested for a magnet, and the other methods have spin only where it found one. Wavenumbers are with the slab held still, so by the reduced mass the stretch of a bond to one of its atoms is too low, by up to about half where that atom is much the lighter. Reactants and products are each at their lowest found, and apart, from runs that aren't among those timed here. Free molecules and solids were relaxed in rev-vdW-DF2 too, in cells and meshes of their own, and each method has one cutoff for them and the slab. Atoms count as bonded within 1.22 times the sum of their covalent radii plus 0.1 Å, and hollows of different stacking aren't told apart.", "search": "The learned potential PET-MAD began 18 scans and 40 guesses with the bonds half made, and refined the lowest, which it also tried at 24 other places. Another learned potential climbed from 32 copies of the lowest tops. DFT tried 3 of the lowest paths, and a lower one may exist. Moves between sites and conformers are taken to be faster than the step. One calculator jumped between all these structures, which is the likely cause of any warning on its trajectory's energy.", "known_errors": ["Against 15 barriers of small molecules on Ru, Rh, Ir and NiAl, derived from measurements (three are those of functionals that match molecular beams, one of them RPBE), the mean absolute error was 0.41 eV (46% of the mean size) in rev-vdW-DF2, 0.50 (55%) in r²SCAN+rVV10, 0.35 (39%) in optB88-vdW and 0.16 (18%) in RPBE. On average rev-vdW-DF2 put the 7 from the gas 0.56 eV (77%) too low, the 5 splittings on the surface 0.29 eV (31%) too low and the 3 recombinations 0.28 eV (22%) too high. In rev-vdW-DF2, 29 differences between them of over 0.2 eV (0.87 on average) were 58% off, and 86% had the right sign. So rev-vdW-DF2 missed our pass mark (0.2 eV and 25%, with differences under 50% off and 85% right in sign). RPBE met it. Trends between faces are barely tested. No measured case had a halogen, a precursor or a large ligand, or was on Mo or a silicide.", "A random 162 steps were searched again on PET-MAD alone, about three times as hard and from another seed. In rev-vdW-DF2 its top was over 0.1 eV lower (about 14% of a typical barrier) in 24, and that much higher in 11. Only 10 of the lower ones were converged saddles that lead to the products, and those were at most 0.5 eV lower.", "As a test of the program alone, VASP made r²SCAN+rVV10 single points on the same structures for 1099 steps of smaller fragments without spin. Its barriers differed from our DFT code's by a mean 0.004 eV (0.6% of their mean size), and by at most 0.03."], "outcome": "The top is a saddle that was converged on DFT's forces, with a negative curvature along its mode. DFT relaxations from its two sides gave the structures before and after it. Those could stop at 0.05 eV/Å, so either may be a shelf and no true minimum.", "top_above_the_reactants_eV": {"rev-vdW-DF2": 1.11, "r²SCAN+rVV10": 1.14, "optB88-vdW": 1.15, "RPBE": 1.32, "range": "0.21 eV, 18% of their mean size (0.04 eV without RPBE)"}, "top_above_the_free_molecule_eV": {"rev-vdW-DF2": 0.73, "r²SCAN+rVV10": 0.64, "optB88-vdW": 0.73, "RPBE": 1.31, "range": "0.67 eV, 79% of their mean size (0.09 eV without RPBE)", "signs": "agree"}, "reaction_energy_eV": {"rev-vdW-DF2": -1.28, "r²SCAN+rVV10": -1.41, "optB88-vdW": -1.27, "RPBE": -1.05, "range": "0.36 eV, 29% of their mean size (0.14 eV without RPBE)", "signs": "agree"}, "rates": {"about": "By transition-state theory, at kT/h over the highest in free energy of the top and the two sides, with no tunnelling, diffusion or count of equivalent paths. Where two fragments meet, a constant is per site, and is to be multiplied by both coverages. The adsorbate's atoms vibrate harmonically on a rigid slab, with imaginary modes and those under 50 cm⁻¹ raised to that, which understates the entropy of what is loosely bound.", "°C": [200, 300, 400], "forward": {"rev-vdW-DF2_zero_point_change_to_the_top_eV": -0.11, "rev-vdW-DF2_prefactor_over_the_top_at_300_°C_per_s": "3.3e+11", "log10_rate_constant_per_s": {"rev-vdW-DF2": [0.9, 2.8, 4.1], "r²SCAN+rVV10": [0.5, 2.5, 3.9], "optB88-vdW": [0.4, 2.4, 3.8], "RPBE": [-1.4, 0.9, 2.5], "range": [2.3, 1.9, 1.6], "range_without_RPBE": [0.5, 0.4, 0.3]}}, "backward": {"rev-vdW-DF2_zero_point_change_to_the_top_eV": -0.03, "rev-vdW-DF2_prefactor_over_the_top_at_300_°C_per_s": "8.4e+12", "log10_rate_constant_per_s": {"rev-vdW-DF2": [-12.2, -7.8, -4.7], "r²SCAN+rVV10": [-14.0, -9.2, -5.9], "optB88-vdW": [-12.6, -8.1, -4.9], "RPBE": [-12.1, -7.7, -4.6], "range": [1.9, 1.5, 1.3], "range_without_RPBE": [1.8, 1.4, 1.2]}}, "from_the_gas": {"about": "Of an ideal gas that is trapped at every collision, and then either leaves or takes this step, on 15 sites a nm².", "collisions_per_site_and_s_at_10_Pa": [14000.0, 13000.0, 12000.0], "log10_chance_per_collision": {"rev-vdW-DF2": [-10.5, -9.1, -8.1], "r²SCAN+rVV10": [-9.5, -8.2, -7.3], "optB88-vdW": [-10.5, -9.1, -8.1], "RPBE": [-16.7, -14.2, -12.4], "range": [7.2, 6.0, 5.1], "range_without_RPBE": [1.0, 0.9, 0.8]}}}, "in_rev-vdW-DF2": {"apart": {"CH3F*": "F to 1 Ni", "CH3*": "C to 1 Ni and 1 Si; H to 1 Ni", "F*": "F to 1 Si"}, "along_the_path": {"before": {"eV_against_the_top_on_the_structures_mesh": -1.1, "parting_C1–F5_Å": 1.42, "bonded": "F to 1 Ni"}, "top": {"eV_against_the_top_on_the_structures_mesh": 0.0, "parting_C1–F5_Å": 1.93, "bonded": "C to 1 Ni; H to 1 Ni; F to 1 Ni"}, "after": {"eV_against_the_top_on_the_structures_mesh": -1.82, "parting_C1–F5_Å": 3.57, "bonded": "C to 1 Ni and 1 Si; H to 1 Ni; F to 1 Ni"}}, "at_the_top": {"bonds_to_the_slab_Å": {"C1–Ni(s)": [2.14], "H2–Ni(s)": [1.72], "F5–Ni(s)": [1.94]}, "own_bonds_Å": {"C1–H2": 1.13, "C1–H3": 1.09, "C1–H4": 1.08}, "bader_charge_e": -0.32, "bader_charges_e": {"C1": -0.01, "H2": 0.07, "H3": 0.09, "H4": 0.12, "F5": -0.58}, "work_function_eV": {"clean": 4.95, "with_it": 4.85}, "d_band_centre_of_the_bonded_atoms_when_clean_eV": -1.34, "largest_move_of_a_slab_atom_Å": 0.34, "wavenumbers_cm-1": "522i 95 119 140 284 303 342 701 853 961 1298 1432 2541 3080 3214", "structure_Å": "C1 0.00 0.00 1.93; H2 0.63 0.75 1.37; H3 -0.14 0.28 2.98; H4 -0.46 -0.92 1.60; F5 1.65 -0.99 1.90; Ni(s) -0.47 0.96 0.08; Ni(s) 2.17 -1.46 0.09"}}, "notes": ["No barrier was sought between the gas and its adsorbed state."], "run_times": ["a search for a fragment's poses with the learned potential PET-MAD (77 atoms): 174 s on 16 vCPUs (AMD EPYC).", "a search for a step's saddles with the learned potential PET-MAD (77 atoms): 2,091 s on 16 vCPUs (AMD EPYC).", "rev-vdW-DF2 search for a saddle and its ends in our DFT code, with the learned potential PET-MAD choosing the steps, 2 runs (77 atoms): 633 to 635 s each on 16 vCPUs (AMD EPYC, Intel Xeon).", "rev-vdW-DF2 relaxation of a slab in our DFT code (72 atoms): 23 s on 16 vCPUs (AMD EPYC).", "rev-vdW-DF2 single point on a slab in our DFT code, with a search for lower electronic states, 3 runs (72 to 77 atoms): 17 to 446 s each on 16 vCPUs (AMD EPYC).", "r²SCAN+rVV10 single point on a slab in our DFT code, with a search for lower electronic states, 2 runs (72 to 77 atoms): 100 to 160 s each on 16 vCPUs (AMD EPYC).", "optB88-vdW single point on a slab in our DFT code, with a search for lower electronic states, 2 runs (72 to 77 atoms): 37 to 145 s each on 16 vCPUs (AMD EPYC, Intel Xeon).", "RPBE single point on a slab in our DFT code, with a search for lower electronic states, 2 runs (72 to 77 atoms): 30 to 76 s each on 16 vCPUs (AMD EPYC).", "searches for saddles and their ends with a learned potential, and not DFT (77 atoms): 7 s on one shared H100.", "rev-vdW-DF2 force constants of an adsorbate by finite differences in our DFT code (77 atoms): 497 s on 16 vCPUs (AMD EPYC)."]}